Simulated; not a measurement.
{"step": "SiF(CH3)2* → Si(CH3)2* + F*", "face": "W(110)", "about": "Part of a network of reactions for the thermal atomic layer deposition of W on itself. The slab was cut from the crystal at rev-vdW-DF2's lattice (a = 3.172 Å), and is 6.7 Å thick, with its lowest 50% of atoms held. In rev-vdW-DF2's tests of this slab with Cl, CO and an adatom, a finer k-mesh than the energies' moved an energy of adsorption by up to 0.04 eV (2.1%), a wider cell (where the site was the same) by 0.010 eV (0.5%), and more held layers by 0.02 eV (0.8%), where the percentages are of those energies' mean size.", "method": "Plane-wave PAW DFT in our DFT code. rev-vdW-DF2 made the structures and vibrations, from starts that learned potentials proposed, and r²SCAN+rVV10, optB88-vdW and RPBE are single points on those structures. optB88-vdW is close kin to rev-vdW-DF2, so their agreement shows little, and RPBE has no dispersion, so it binds large fragments too weakly. A star marks what is adsorbed. Each fragment is alone in its cell on a clean face, where a film that grows is crowded and rough. Energies are electronic, with no zero-point energy unless they say so. The slab is W64, with its lowest 32 atoms held, in a cell of 1.14 nm² by 25 Å, with a dipole correction. Its k-mesh is 3×3 for structures and 3×3 for energies, which are extrapolated from a Gaussian smearing of 0.2 eV. Each energy had a search for lower electronic states. rev-vdW-DF2's also tested for a magnet, and the other methods have spin only where it found one. Wavenumbers are with the slab held still, so by the reduced mass the stretch of a bond to one of its atoms is too low, by up to about half where that atom is much the lighter. Reactants and products are each at their lowest found, and apart, from runs that aren't among those timed here. Atoms count as bonded within 1.22 times the sum of their covalent radii plus 0.1 Å, and hollows of different stacking aren't told apart.", "search": "The learned potential PET-MAD began 18 scans and 40 guesses with the bonds half made, and refined the lowest, which it also tried at 24 other places. Another learned potential climbed from 32 copies of the lowest tops. DFT tried 3 of the lowest paths, and a lower one may exist. Moves between sites and conformers are taken to be faster than the step. One calculator jumped between all these structures, which is the likely cause of any warning on its trajectory's energy.", "known_errors": ["Against 15 barriers of small molecules on Ru, Rh, Ir and NiAl, derived from measurements (three are those of functionals that match molecular beams, one of them RPBE), the mean absolute error was 0.41 eV (46% of the mean size) in rev-vdW-DF2, 0.50 (55%) in r²SCAN+rVV10, 0.35 (39%) in optB88-vdW and 0.16 (18%) in RPBE. On average rev-vdW-DF2 put the 7 from the gas 0.56 eV (77%) too low, the 5 splittings on the surface 0.29 eV (31%) too low and the 3 recombinations 0.28 eV (22%) too high. In rev-vdW-DF2, 29 differences between them of over 0.2 eV (0.87 on average) were 58% off, and 86% had the right sign. So rev-vdW-DF2 missed our pass mark (0.2 eV and 25%, with differences under 50% off and 85% right in sign). RPBE met it. Trends between faces are barely tested. No measured case had a halogen, a precursor or a large ligand, or was on Mo or a silicide.", "A random 162 steps were searched again on PET-MAD alone, about three times as hard and from another seed. In rev-vdW-DF2 its top was over 0.1 eV lower (about 14% of a typical barrier) in 24, and that much higher in 11. Only 10 of the lower ones were converged saddles that lead to the products, and those were at most 0.5 eV lower.", "As a test of the program alone, VASP made r²SCAN+rVV10 single points on the same structures for 1099 steps of smaller fragments without spin. Its barriers differed from our DFT code's by a mean 0.004 eV (0.6% of their mean size), and by at most 0.03."], "outcome": "The top is a saddle that was converged on DFT's forces, with a negative curvature along its mode. DFT relaxations from its two sides gave the structures before and after it. Those could stop at 0.05 eV/Å, so either may be a shelf and no true minimum.", "top_above_the_reactants_eV": {"rev-vdW-DF2": 0.43, "r²SCAN+rVV10": 0.48, "optB88-vdW": 0.47, "RPBE": 0.44, "range": "0.05 eV, 11% of their mean size (0.05 eV without RPBE)"}, "reaction_energy_eV": {"rev-vdW-DF2": 0.08, "r²SCAN+rVV10": 0.06, "optB88-vdW": 0.13, "RPBE": 0.12, "range": "0.07 eV, of values near zero (0.07 eV without RPBE)", "signs": "agree"}, "rates": {"about": "By transition-state theory, at kT/h over the highest in free energy of the top and the two sides, with no tunnelling, diffusion or count of equivalent paths. Where two fragments meet, a constant is per site, and is to be multiplied by both coverages. The adsorbate's atoms vibrate harmonically on a rigid slab, with imaginary modes and those under 50 cm⁻¹ raised to that, which understates the entropy of what is loosely bound.", "°C": [200, 300, 400], "forward": {"rev-vdW-DF2_zero_point_change_to_the_top_eV": -0.03, "rev-vdW-DF2_prefactor_over_the_top_at_300_°C_per_s": "6.9e+12", "log10_rate_constant_per_s": {"rev-vdW-DF2": [8.5, 9.3, 9.8], "r²SCAN+rVV10": [7.9, 8.8, 9.5], "optB88-vdW": [8.1, 9.0, 9.6], "RPBE": [8.4, 9.2, 9.8], "range": [0.6, 0.5, 0.3], "range_without_RPBE": [0.6, 0.5, 0.3]}}, "backward": {"rev-vdW-DF2_zero_point_change_to_the_top_eV": 0.01, "rev-vdW-DF2_prefactor_over_the_top_at_300_°C_per_s": "3.0e+12", "log10_rate_constant_per_s": {"rev-vdW-DF2": [8.6, 9.3, 9.8], "r²SCAN+rVV10": [7.9, 8.7, 9.3], "optB88-vdW": [8.8, 9.4, 9.9], "RPBE": [9.0, 9.6, 10.1], "range": [1.1, 0.9, 0.8], "range_without_RPBE": [0.9, 0.7, 0.6]}}}, "in_rev-vdW-DF2": {"apart": {"SiF(CH3)2*": "Si to 3 W; F to 1 W", "Si(CH3)2*": "Si to 4 W; C to 1 W", "F*": "F to 2 W"}, "along_the_path": {"before": {"eV_against_the_top_on_the_structures_mesh": -0.29, "parting_Si5–F10_Å": 1.74, "bonded": "Si to 3 W; F to 1 W"}, "top": {"eV_against_the_top_on_the_structures_mesh": 0.0, "parting_Si5–F10_Å": 2.33, "bonded": "C to 1 W; Si to 4 W; F to 1 W"}, "after": {"eV_against_the_top_on_the_structures_mesh": -0.38, "parting_Si5–F10_Å": 3.88, "bonded": "C to 1 W; Si to 3 W; F to 2 W"}}, "at_the_top": {"bonds_to_the_slab_Å": {"C1–W(s)": [2.65], "Si5–W(s)": [2.49, 2.69, 2.87, 3.05], "F10–W(s)": [2.01]}, "own_bonds_Å": {"C1–Si5": 1.92, "Si5–C6": 1.89}, "bader_charge_e": -0.65, "bader_charges_e": {"C1": -0.75, "Si5": 1.33, "C6": -0.69, "F10": -0.72}, "work_function_eV": {"clean": 5.02, "with_it": 4.55}, "d_band_centre_of_the_bonded_atoms_when_clean_eV": 0.0, "largest_move_of_a_slab_atom_Å": 0.2, "wavenumbers_cm-1": "161i 68 103 112 119 138 161 185 226 293 305 444 603 655 698 706 737 826 1207 1260 1303 1381 1399 1403 2661 2937 2947 3017 3020 3045", "structure_Å": "C1 0.00 0.00 2.70; H2 -0.48 -0.79 2.06; H3 -0.81 0.40 3.32; H4 0.73 -0.56 3.30; Si5 0.94 1.53 2.03; C6 1.55 2.34 3.63; H7 0.72 2.39 4.35; H8 2.36 1.72 4.04; H9 1.94 3.34 3.43; F10 -1.09 2.68 2.20; W(s) -0.07 0.01 0.05; W(s) -0.95 2.67 0.19; W(s) 2.72 0.07 0.03; W(s) 1.82 2.68 -0.01"}}, "run_times": ["a search for a fragment's poses with the learned potential PET-MAD (74 atoms): 351 s on 16 vCPUs (Intel Xeon).", "a search for a step's saddles with the learned potential PET-MAD (74 atoms): 669 s on 16 vCPUs (AMD EPYC).", "rev-vdW-DF2 search for a saddle and its ends in our DFT code, with the learned potential PET-MAD choosing the steps (74 atoms): 2,955 s on 16 vCPUs (Intel Xeon).", "rev-vdW-DF2 relaxation of a slab in our DFT code (64 atoms): 78 s on 16 vCPUs (Intel Xeon).", "rev-vdW-DF2 single point on a slab in our DFT code, with a search for lower electronic states, 3 runs (64 to 74 atoms): 122 to 380 s each on 16 vCPUs (AMD EPYC, Intel Xeon).", "r²SCAN+rVV10 single point on a slab in our DFT code, with a search for lower electronic states, 2 runs (64 to 74 atoms): 151 to 513 s each on 16 vCPUs (AMD EPYC, Intel Xeon).", "optB88-vdW single point on a slab in our DFT code, with a search for lower electronic states, 2 runs (64 to 74 atoms): 45 to 59 s each on 16 vCPUs (AMD EPYC).", "RPBE single point on a slab in our DFT code, with a search for lower electronic states, 2 runs (64 to 74 atoms): 29 to 90 s each on 16 vCPUs (AMD EPYC, Intel Xeon).", "searches for saddles and their ends with a learned potential, and not DFT (74 atoms): 15 s on one shared H100.", "rev-vdW-DF2 force constants of an adsorbate by finite differences in our DFT code, 2 runs (74 atoms): 1,110 to 1,459 s each on 16 vCPUs (AMD EPYC)."]}